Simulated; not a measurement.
{"material": "amorphous WO₃", "defect": "Zr in place of W", "method": "These results are calculated by density functional theory, in the hybrid HSE06 unless a key names another functional. The film is modelled by 6 periodic cells, with no surface, which were chosen from 7 for a low energy and a wide gap. First the learned potential PET-MAD-S 1.6 quenched them from the melt at about 70 K/ps, with springs to keep hot anions from pairing. r²SCAN then aged each by keeping whichever of over 100 local disturbances lowered it, and r²SCAN+rVV10 relaxed it to zero stress. Plain r²SCAN then relaxed its atoms once more. Each site is a random W atom of a cell. The film only relaxes about the defect, and isn't melted or annealed with it, so an impurity that was there during growth may be bonded otherwise. Our plane-wave PAW DFT code relaxed each charge at fixed volume and spin, first in r²SCAN (500 eV) from distorted starts and from the neighbouring charges' structures, and then in HSE06 (450 eV) from the best of those, at Γ. Spin–orbit coupling and zero-point motion are left out. Charged cells have Kumagai and Oba's correction, and vertical levels that of Gake et al., both in our own code, with the film's dielectric constants from perturbation theory in r²SCAN, at Γ in one to three of its cells. A carrier that is trapped away from the defect gets a point charge of its own, even in a neutral cell. Where such a neutral has one pair and no spin, the defect's point charge is shifted by the dipole of the ions' moves. With a distant carrier the correction is rough, and can be off by more than the error stated below.", "known_error": "In our tests, mostly on vacancies, H and main-group guests in oxides and nitrides, a site's thermodynamic level in HSE06 moved by 0.05 eV in VASP at the same structures (root mean square), by 0.2 in a cell four times as large, and by 0.2 with 60% more starts, which moved a mean of six sites by 0.1. Most hardly moved, and a few by 1 eV or more. Those starts moved HSE06's vertical levels by 0.4 eV, and formation energies in both HSE06 and r²SCAN by 0.2, apart from two sites in Si₃N₄. Where we compared them, HSE06's gaps of such cells lay from about 1.5 eV under measured ones (SiO₂ and AlN) to about 1 over (Nb₂O₅), so whether a level near an edge is in a real film's gap isn't settled.", "check_against_measurements": "In HSE06, eleven vertical levels in amorphous oxides were 0.9 eV from measured absorption, photoemission and detrapping energies (root mean square), which misses our bar of 0.6, though an absorption also has the attraction that these leave out. The error in a change was 1.2 eV, against 2.1 for predicting none. HSE06's thermodynamic levels in two silicate glasses failed against redox potentials in melts: under 80% of pairs were in order, and changes were worse than predicting none. A melt compensates each charge and these cells don't, and the errors follow the defect's charge, by about 1 eV for each unit.", "definitions": "A level is the Fermi level at which two relaxed charges are equal in energy, whatever barrier lies between them. A vertical level keeps the atoms of its first charge, and has no attraction between electron and hole. Each method's edges are its own highest filled and lowest empty levels of the same cell with nothing added. They can be tail states, and they and the film's own traps can lie on the miscoordinated atoms that a fast quench leaves. U is the level at which a charge gains an electron less that at which it loses one. It is given only at sites where every carrier is on or beside the defect, and the spin on the Zr changes in both steps with no bond between anions made or broken, so its mean needn't be the difference of the mean levels. A carrier counts as spread if under about half of it lies in a sphere of 15 atoms' volume. So small a cell can't hold a shallow, hydrogen-like state. A state with no unpaired electron is spin-restricted. Each method has its own state of each charge, which is the lowest that it found before any correction, except that one with a spread carrier has to be 0.7 eV lower to count, and one with a carrier trapped elsewhere 0.5 eV. Charges that weren't tried can be lower, as the film itself can trap further carriers. A bond is any contact within 0.45 Å of the covalent radii's sum that no third atom bridges at over 80°. But two cations, or two anions, that have two N or O neighbours in common count as bonded only if they share a filled orbital near the gap. Formation energies have the Fermi level at the method's own valence edge, and exchange atoms with ω-Zr and bcc W. They leave out what the glass itself gained, where undoing the defect shows a gain. If the Zr held all the change, its formal valence would be the charge plus 6.", "charges_tried": ["0", "−1", "−2", "−3"], "sites": 6, "levels": [{"charges": "0/−1", "above_valence_edge_in_hse06_ev": {"mean": 2.37, "standard_deviation": 0.31, "sites": 6}, "below_conduction_edge_in_hse06_ev": {"mean": 1.4, "standard_deviation": 0.43, "sites": 6}, "above_valence_edge_by_site_in_hse06_ev": [2.0, 2.35, 2.58, 2.13, 2.85, 2.3], "above_valence_edge_where_all_carriers_are_on_or_beside_the_defect_in_hse06_ev": {"mean": 2.27, "standard_deviation": 0.22, "sites": 5}, "above_valence_edge_in_r2scan_ev": {"mean": 1.45, "standard_deviation": 0.3, "sites": 6}, "notes_on_hse06": ["At 5 of the 6 sites the spin changes on the atoms beside the Zr, and hardly on the Zr itself.", "At 1 of the 6 sites a carrier lies mainly on the film's atoms beyond the defect's first neighbours at charge 0, in a trap that the film has anyway or that the defect made."]}, {"charges": "−1/−2", "above_valence_edge_in_hse06_ev": {"mean": 1.67, "standard_deviation": 0.45, "sites": 6}, "below_conduction_edge_in_hse06_ev": {"mean": 2.1, "standard_deviation": 0.37, "sites": 6}, "above_valence_edge_by_site_in_hse06_ev": [1.5, 2.56, 1.52, 1.65, 1.41, 1.37], "above_valence_edge_in_r2scan_ev": {"mean": 0.91, "standard_deviation": 0.43, "sites": 6}, "notes_on_hse06": ["At all 6 sites the spin changes on the atoms beside the Zr, and hardly on the Zr itself."]}, {"charges": "−2/−3", "above_valence_edge_in_hse06_ev": {"mean": 3.45, "standard_deviation": 0.12, "sites": 6}, "below_conduction_edge_in_hse06_ev": {"mean": 0.32, "standard_deviation": 0.09, "sites": 6}, "above_valence_edge_by_site_in_hse06_ev": [3.41, 3.63, 3.4, 3.55, 3.32, 3.38], "above_valence_edge_in_r2scan_ev": {"mean": 2.73, "standard_deviation": 0.16, "sites": 6}, "notes_on_hse06": ["At all 6 sites a carrier lies mainly on the film's atoms beyond the defect's first neighbours at charge −3, in a trap that the film has anyway or that the defect made."]}, {"charges": "0/−2", "above_valence_edge_in_hse06_ev": {"mean": 2.02, "standard_deviation": 0.26, "sites": 6}, "below_conduction_edge_in_hse06_ev": {"mean": 1.75, "standard_deviation": 0.28, "sites": 6}, "above_valence_edge_by_site_in_hse06_ev": [1.75, 2.46, 2.05, 1.89, 2.13, 1.84], "above_valence_edge_where_all_carriers_are_on_or_beside_the_defect_in_hse06_ev": {"mean": 2.0, "standard_deviation": 0.28, "sites": 5}, "above_valence_edge_in_r2scan_ev": {"mean": 1.18, "standard_deviation": 0.26, "sites": 6}, "notes_on_hse06": ["At 1 of the 6 sites a carrier lies mainly on the film's atoms beyond the defect's first neighbours at charge 0, in a trap that the film has anyway or that the defect made."]}], "vertical_levels": [{"from_charge": "−1", "to_charge": "−2", "above_valence_edge_in_hse06_ev": {"mean": 3.66, "standard_deviation": 0.4, "sites": 6}, "below_conduction_edge_in_hse06_ev": {"mean": 0.11, "standard_deviation": 0.41, "sites": 6}, "above_valence_edge_by_site_in_hse06_ev": [3.31, 4.28, 4.05, 3.44, 3.38, 3.48], "notes_on_hse06": ["At 2 of the 6 sites it lies within the conduction band."]}, {"from_charge": "−2", "to_charge": "−1", "above_valence_edge_in_hse06_ev": {"mean": 0.35, "standard_deviation": 0.4, "sites": 3}, "below_conduction_edge_in_hse06_ev": {"mean": 3.45, "standard_deviation": 0.28, "sites": 3}, "above_valence_edge_by_site_in_hse06_ev": [null, 0.8, 0.07, 0.17, null, null], "notes_on_hse06": ["At 3 of the 6 sites there is no value, as a carrier lay away from the defect, the orbital nearest the gap wasn't the defect's, the changed state wasn't found on it, or a calculation failed. Any mean leaves such sites out."]}], "states_in_hse06": [{"charge": "0", "sites_by_where_its_carriers_lie": {"on or beside the defect": 5, "some trapped elsewhere in the film": 1}, "sites_where_it_is_the_lowest_of_the_charges_tried_somewhere_in_the_gap": 6, "sites_by_unpaired_electrons": {"0": 6}, "sites_with_a_new_bond_between_anions": {"O–O": 6}, "the_guests_spin_and_bonds_are_of": "the 5 of these sites with no carrier elsewhere", "bonds_of_the_added_Zr": {"O": {"mean_number": 6.2, "mean_length_angstrom": 2.1}}, "formation_energy_in_r2scan_ev": {"mean": -0.61, "standard_deviation": 0.48, "sites": 6}}, {"charge": "−1", "sites_by_where_its_carriers_lie": {"on or beside the defect": 6}, "sites_where_it_is_the_lowest_of_the_charges_tried_somewhere_in_the_gap": 1, "sites_by_unpaired_electrons": {"1": 6}, "sites_by_element_with_most_spin": {"O": 6}, "spin_on_the_added_Zr_where_the_state_has_unpaired_electrons": {"mean": -0.01, "standard_deviation": 0.0, "sites": 6}, "bonds_of_the_added_Zr": {"O": {"mean_number": 5.8, "mean_length_angstrom": 2.09}}, "formation_energy_in_r2scan_ev": {"mean": 0.85, "standard_deviation": 0.33, "sites": 6}}, {"charge": "−2", "sites_where_it_is_the_lowest_of_the_charges_tried_somewhere_in_the_gap": 6, "sites_by_unpaired_electrons": {"0": 6}, "bonds_of_the_added_Zr": {"O": {"mean_number": 5.8, "mean_length_angstrom": 2.09}}, "formation_energy_in_r2scan_ev": {"mean": 1.76, "standard_deviation": 0.58, "sites": 6}}, {"charge": "−3", "sites_by_where_its_carriers_lie": {"some trapped elsewhere in the film": 6}, "sites_where_it_is_the_lowest_of_the_charges_tried_somewhere_in_the_gap": 6, "sites_by_unpaired_electrons": {"1": 6}, "sites_by_element_with_most_spin": {"W": 6}, "spin_on_the_added_Zr_where_the_state_has_unpaired_electrons": {"mean": 0.0, "standard_deviation": 0.0, "sites": 6}, "bonds_of_the_added_Zr": {"O": {"mean_number": 5.8, "mean_length_angstrom": 2.09}}, "formation_energy_in_r2scan_ev": {"mean": 4.48, "standard_deviation": 0.64, "sites": 6}}], "film": {"cells": 6, "atoms_in_a_cell": {"O": 81, "W": 27}, "atoms_of_all_its_cells_by_number_of_bonds_in_r2scan": {"O": {"1": 110, "2": 355, "3": 20, "4": 1}, "W": {"4": 9, "5": 70, "6": 83}}, "density_in_r2scan_rvv10_g_per_cm3": 5.28, "static_dielectric_constant_in_r2scan": 15.91, "electronic_dielectric_constant_in_r2scan": 3.56, "gap_in_hse06_ev": 3.77, "gap_in_r2scan_ev": 2.71, "cells_found_to_trap_one_hole_stably_with_nothing_added_in_hse06": "6 of 6", "level_of_that_hole_above_valence_edge_in_hse06_ev": {"mean": 0.99, "standard_deviation": 0.1, "sites": 6}, "cells_found_to_trap_one_electron_stably_with_nothing_added_in_hse06": "6 of 6", "level_of_that_electron_above_valence_edge_in_hse06_ev": {"mean": 3.38, "standard_deviation": 0.18, "sites": 6}}, "run_times": ["a batch of r²SCAN relaxations in our DFT code, 115 runs (108 atoms): 14 to 695 s each on 16 vCPUs (AMD EPYC, Intel Xeon).", "a batch of HSE06 relaxations in our DFT code, 51 runs (108 atoms): 71 to 1,868 s each on 16 vCPUs (AMD EPYC).", "a batch of HSE06 single points in our DFT code, 6 runs (108 atoms): 40 to 6,273 s each on 16 vCPUs (AMD EPYC).", "a further r²SCAN relaxation in our DFT code, 2 runs: 80 to 253 s each on 8 vCPUs (Intel Xeon).", "a further HSE06 relaxation in our DFT code, 2 runs: 366 to 685 s each on 8 vCPUs (Intel Xeon).", "a further HSE06 relaxation in our DFT code, 2 runs: 80 to 93 s each on 16 vCPUs (Intel Xeon)."]}